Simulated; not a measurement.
{"formula": "RbGaCr2O8", "space_group": "C2/m", "property": "band gap under pressure", "method": {"name": "r²SCAN, from cells of slightly less and more volume with the shape and atoms relaxed, at 0 K", "program": "dft", "known_error": "In our tests of r²SCAN on nine mostly stiff crystals without moments, the gap's dE/d ln V was on average 1.0 eV from the measured one and its dE/dP 7 meV per GPa, though a soft crystal's error per GPa can be many times that."}, "notes": ["The remaining notes are on the crystal's structure and ground state.", "In a chromate or an alkali metal's vanadate, the gap in r²SCAN can be too wide, as four were by 15 to 23% in our tests."], "caution": "Some of these results are doubtful; see the notes after them.", "values": {"gap_slope_with_pressure_meV_per_GPa": 11.5, "gap_slope_with_log_volume_eV": -0.28, "least_direct_gap_slope_with_log_volume_eV": -0.04, "hydrostatic_bulk_modulus_GPa": 24.1}, "structure": {"cell": {"a": 8.59, "b": 5.442, "c": 8.035, "beta": 95.94}, "sites": [["Rb", "2a", 0, 0, 0], ["Ga", "2c", 0, 0, 0.5], ["Cr", "4i", 0.3771, 0, 0.695], ["O", "4i", 0.2278, 0, 0.5518], ["O", "4i", 0.3231, 0, 0.8794], ["O", "8j", 0.0159, 0.2491, 0.327]], "relaxed_in": "r²SCAN", "starting_structure": "a calculated one from the Materials Cloud three-dimensional crystals database, as copied in the data set Massive Atomic Diversity"}, "ground_state": {"method": "r²SCAN", "program": "dft", "energy_above_hull_meV_per_atom": 0, "band_gap_eV": 2.66, "magnetic_order": "none"}, "notes_on_the_results": {"notes": ["With 2% less and more volume (steps of 0.02 in ln V), and the shape and atoms relaxed, the pressure changes by +0.50 and −0.47 GPa, which is a bulk modulus of 24.1 GPa. Each 1% of volume changes a by 0.53%, b by −0.01% and c by 0.42%, and the angles too.", "The r²SCAN gap changes by +6 meV when squeezed and by −5 meV when stretched, so dE/d ln V is −0.28 eV and dE/dP is 11.5 meV per GPa.", "The least direct gap changes by +1 meV when squeezed and by 0 meV when stretched, so its dE/d ln V is −0.04 eV and its dE/dP is 1.5 meV per GPa.", "A slope of under 1 eV in the volume is within the method's error, so even its sign is unsure."]}, "run_times": {"this_property": ["r²SCAN relaxation in a fixed cell, 7 runs (12 atoms, 240 k-points): from 13 s (2 steps) to 28 s (6 steps) on 16 vCPUs (AMD EPYC), summing to 2.2 min.", "r²SCAN single point with band energies, 3 runs (12 atoms, bands at 56 k-points): from 12 s (63 k-points) to 12 s (48 k-points) on 4 vCPUs (AMD EPYC), summing to 36 s.", "Together these used 38 vCPU-minutes."]}}